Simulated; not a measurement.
{"formula": "BiSeAt", "space_group": "P3m1", "property": "one free layer's structure and bands, and the energy to peel it off the crystal", "method": {"name": "r²SCAN+rVV10, with HSE06 for the gap that is marked so", "program": "dft", "known_error": "In our tests its exfoliation energies lay within the wide scatter of measurements for three crystals and 35% under the one measurement for a fourth, the gaps of 11 monolayers were on average a fifth narrower than tunnelling spectra give on a substrate (which itself narrows them), and the ionisation energies of three dichalcogenides were within 0.15 eV of the usual values on a substrate, so that with the narrow gaps their affinities came out 0.4 to 0.6 eV too large, while wide-gap BN's ionisation energy was 1.5 eV too small. Those tests were all without HSE06."}, "notes": ["A layer's two faces differ, and the crystal's layers all point one way, so the free layer's energy includes that of the field across it, which the crystal lacks.", "The layer is polar, so its ionisation energies and affinities are for its lower face and then its upper one, by the heights in its structure.", "The layer's other figures leave out spin–orbit coupling.", "The layer was relaxed with about 14 Å of vacuum between its images, keeping its symmetry, and wasn't tested for distortions or unstable vibrations. Its cell is converged to about 0.3% by its stress, with any steps made between relaxations in fixed cells.", "The space group and the ground state are the bulk crystal's, as are the sizes of the errors in the later notes, though their warnings about the method hold for the layer too.", "The remaining notes are on the crystal's structure and ground state.", "Nearly all the compounds of At from which the hull is built are copies of like elements' compounds, so a missing competing phase is likelier than usual.", "Spin–orbit coupling, left out unless a result names it, is strong in At. In our r²SCAN tests it raised four astatides' formation energies by 0.2 eV per At atom, lowered KAtF₄'s by as much, and narrowed the astatides' gaps by up to 0.9 eV.", "The ground state's two gaps alone don't show whether spin–orbit coupling has inverted the bands.", "Without spin–orbit coupling, the gap in r²SCAN+rVV10 of a compound of Pb, Bi or Po can be far wider than the real one, as it is in PbTe and Bi₂Te₃.", "With spin–orbit coupling a gap in r²SCAN+rVV10 is usually too narrow, unless the bands are inverted, so it needn't be nearer the real one than the gap without."], "caution": "Some of these results are doubtful; see the notes after them.", "structure": {"free_layer": {"layer_group_in_its_standard_setting": "p3m1", "cell": {"a": 4.242, "b": 4.242, "gamma": 120.0}, "columns": ["element", "x", "y", "height_Å"], "atoms": [["Bi", 0.0, 0.0, 0.381], ["Se", 0.6667, 0.3333, 1.857], ["At", 0.3333, 0.6667, -1.857]], "relaxed_in": "r²SCAN+rVV10"}, "bulk_crystal": {"cell": {"a": 4.251, "c": 6.806}, "sites": [["Bi", "1a", 0, 0, 0], ["Se", "1b", "1/3", "2/3", 0.2174], ["At", "1c", "2/3", "1/3", 0.6736]], "relaxed_in": "r²SCAN+rVV10", "starting_structure": "a guess, made by putting other elements into another crystal's structure, with its cell estimated from like compounds, by learned potentials and a fit to DFT's volumes"}}, "values": {"exfoliation_energy_meV_per_Å2": 17.1, "exfoliation_energy_meV_per_atom": 89, "layer_band_gap_eV": 1.77, "layer_gap_is_direct": false, "layer_least_direct_gap_eV": 1.96, "layer_valence_top_at": "a point 0.3 of the way from Γ to K", "layer_conduction_bottom_at": "Γ", "layer_band_gap_hse06_eV": 2.03, "layer_band_gap_with_spin_orbit_eV": 0.26, "layer_ionisation_energy_eV": [5.81, 6.28], "layer_electron_affinity_eV": [4.04, 4.51], "layer_step_in_vacuum_level_eV": 0.47, "layer_magnetic_order": "none", "layer_thickness_between_outermost_nuclei_Å": 3.71, "layer_strain_when_freed_percent": -0.2, "layer_spacing_in_the_crystal_Å": 6.81, "shortest_contact_between_layers_Å": 3.96}, "ground_state": {"method": "r²SCAN+rVV10", "program": "dft", "energy_above_hull_meV_per_atom": 0, "magnetic_order": "none"}, "notes_on_the_results": {"notes": ["Where the edges lie is less sure than the gap, since other valleys may come close.", "In HSE06, by the DFT code, at the same positions and without spin–orbit coupling or a dipole correction, the layer's gap is 2.03 eV, indirect by 0.21 eV. The crystal's gap in HSE06 is 1.78 eV.", "In the DFT code's r²SCAN+rVV10, with no dipole correction, the layer's gap is 0.26 eV with spin–orbit coupling and 1.77 eV without. The gaps alone don't show whether it has inverted the bands.", "The shortest contact between the crystal's layers is Se–At, which may be partly a chemical bond, unlike those in the van der Waals crystals of our tests."]}, "run_times": {"this_property": ["r²SCAN+rVV10 single point, 8 runs (3 atoms): from 10 s to 22 s (both of those: 144 k-points) on 4 vCPUs (Intel Xeon), summing to 2.0 min.", "r²SCAN+rVV10 relaxation in a fixed cell, 3 runs (3 atoms, 36 k-points, cell with vacuum): from 39 s (3 steps) to 53 s (5 steps) on 4 vCPUs (Intel Xeon), summing to 2.3 min.", "r²SCAN+rVV10 single point with band energies, 6 runs (3 atoms, 36 k-points, cell with vacuum): from 15 s to 24 s (both of those: bands at 25 k-points) on 4 vCPUs (Intel Xeon), summing to 2.0 min.", "HSE06 single point with band energies, 2 runs (3 atoms): 20 s (36 k-points, bands at 2 k-points, cell with vacuum) and 27 s (108 k-points, bands at 4 k-points) on 16 vCPUs (Intel Xeon).", "r²SCAN+rVV10+SOC single point with band energies (3 atoms, 36 k-points, bands at 10 k-points, cell with vacuum): 48 s on 4 vCPUs (Intel Xeon).", "r²SCAN+rVV10+SOC single point with band energies (3 atoms, 36 k-points, with a search for the band edges over many further k-points, cell with vacuum): 36 s on 16 vCPUs (Intel Xeon).", "Together these used 51 vCPU-minutes."]}}